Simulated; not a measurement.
{"formula": "NaCaNpBr6", "space_group": "P-31c", "property": "electric field gradients and quadrupole couplings", "method": {"name": "r²SCAN+U (U = 1 eV on Np)", "program": "dft", "known_error": "In our tests on 74 crystals, none a known magnet or with a U, 83 quadrupole couplings lay typically 10% from the measured ones, but small ones can be far off, and in four salts with nearly degenerate d orbitals Fe's Mössbauer splittings were mostly 1.6 to 3 times too large."}, "notes": ["The gradients are for atoms at rest. Vzz is the tensor's principal value of largest size. A coupling is the size of eQVzz/h, for the isotope's tabulated quadrupole moment Q (Stone, IAEA, INDC(NDS)-0833, 2021).", "Spin–orbit coupling is left out, which can move the gradients at and beside Np. In our tests it moved some heavy elements' by next to nothing, and Bi's in Bi₂Se₃ by over half.", "The gradients are those of the magnetic state, whose order, uneven filling of the orbitals or slight distortion can give a site a gradient or an asymmetry that the structure's symmetry forbids. Where it makes a site's atoms differ, the largest is given. An NQR line leaves out the hyperfine field of that order, which would split it.", "The remaining notes are on the crystal's structure and ground state.", "The ground state's moments on neptunium are the spins alone, without the orbital moments that spin–orbit coupling brings. The real moments on neptunium, and their order, may be quite different, or they may vanish.", "With spin–orbit coupling a gap in r²SCAN+U is usually too narrow, so it needn't be nearer the real one than the gap without.", "r²SCAN+U can choose the wrong magnetic order, or give one to a crystal that really has none."], "caution": "The crystal's structure or ground state is in some doubt; see the notes after the results.", "structure": {"cell": {"a": 7.406, "c": 12.966}, "sites": [["Na", "2b", 0, 0, 0], ["Ca", "2c", "1/3", "2/3", 0.25], ["Np", "2d", "2/3", "1/3", 0.25], ["Br", "12i", -0.0023, 0.3438, 0.627]], "relaxed_in": "r²SCAN+U (U = 1 eV on Np)", "starting_structure": "a calculated one from the Alexandria database"}, "values": {"sites": {"Na": {"Vzz_1e21_V_per_m2": 0.037, "asymmetry": 0.0, "isotope": "23Na", "quadrupole_coupling_size_MHz": 0.094, "highest_NQR_line_MHz": 0.047}, "Ca": {"Vzz_1e21_V_per_m2": 0.42, "asymmetry": 0.0, "isotope": "43Ca", "quadrupole_coupling_size_MHz": 0.412, "highest_NQR_line_MHz": 0.088}, "Np": {"Vzz_1e21_V_per_m2": null}, "Br": {"Vzz_1e21_V_per_m2": -9.53, "asymmetry": 0.47, "Vzz_axis": "at 83° to its shortest bond (to Ca)", "isotope": "79Br", "quadrupole_coupling_size_MHz": 71.2, "highest_NQR_line_MHz": 36.9}}}, "ground_state": {"method": "r²SCAN+U", "program": "dft", "energy_above_hull_meV_per_atom": 27, "magnetic_order": "ferromagnetic", "kind_of_order_is_decided_in_this_method": false}, "notes_on_the_results": {"notes": ["In 10²¹ V/m², Vzz comes out as +10.8 (asymmetry 0.00) at Np. That isn't given as a value, since the f shell may be partly filled, and this calculation can't be relied on for which of its orbitals are filled.", "By Löwdin's projections, Br's p orbital along the axis of Vzz holds 1.88 electrons, and the two across it 1.80 each on average. These counts move charge from anions to cations, so they compare only between sites with like neighbours, and to about 0.03 electron. In our tests an imbalance of under 0.2 electron followed the gradient poorly.", "The remaining notes are on the crystal's structure and ground state.", "The magnetic order is undecided, since the lowest states are too close to rank with confidence. The spins lie 7.4 Å or more apart and hardly couple, so they would be paramagnetic at all but the lowest temperatures.", "The electrons with a U may settle in several states, and this is the lowest that a search found in this cell."]}, "run_times": {"this_property": ["r²SCAN+U single point with electric field gradients (18 atoms, 75 k-points, spin-polarised): 38 s on 16 vCPUs (Intel Xeon).", "r²SCAN+U single point (18 atoms, 75 k-points, spin-polarised): 35 s on 16 vCPUs (Intel Xeon).", "Together these used 19 vCPU-minutes."]}}